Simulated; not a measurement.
{"material": "HfO2 with Gd on 6.25% of the cation sites, Ti on 3.12% of the cation sites and compensating vacancies on 1.56% of the O sites, stress-free", "series": ["Fluorite oxides with 2 Gd on cation sites, 1 Ti on cation sites and 1 anion vacancy, in a cell of 32 formula units, stress-free: the host changes", "HfO2 with 2 X on cation sites, 1 Ti on cation sites and 1 anion vacancy, in a cell of 32 formula units, stress-free: the element X changes", "HfO2 with 2 Gd on cation sites, 1 X on cation sites and 1 anion vacancy, in a cell of 32 formula units, stress-free: the element X changes", "HfO2 with 2n Gd on cation sites, n Ti on cation sites and n anion vacancies, in a cell of 32 formula units, stress-free: the number n changes"], "method": "Plane-wave PAW DFT in our DFT code, with static nuclei, in a neutral periodic cell of 32 formula units, Hf29Gd2TiO63. Structures were searched with the learned potential PET-MAD, which also proposed the steps, and relaxed on r²SCAN+rVV10's forces at the k-point (¼, ¼, ¼). Values in r²SCAN, PBEsol and LDA are each relaxed again in that functional, on its own lattice, and HSE06's are single points on the r²SCAN+rVV10 structures. Energies, gaps and charges are taken on four k-points that include Γ, after a search for lower electronic states, which also tries spin in the main method, and in the others if the gap is narrow. A gap is between the last filled and the first empty level there, a defect's included. The smooth cutoff is centred at 570 eV, or 510 eV in HSE06. The cell's edges are free and its angles held. The polar phase's long axis is a, its polar and spacer layers alternate along b, and its polar axis is c. Space groups are those of the pure oxides. The starting state was tested for a plateau by relaxing its atoms further, towards 0.001 eV/Å, and then its cell if they moved, and any fall of over 0.5 meV per formula unit was kept. The reversed states and any minimum on a route weren't tested so. The cations are in one fixed quasi-random arrangement. The 4f shell of Gd is held in the core. Coordinations are Hoppe's effective ones, with their weighted bond lengths. The dopants' and vacancies' sites aren't searched again in the reversed state, so it can differ in energy. Uniform reversal is a climbing elastic band on which the rows of anions along c are held in step, as is the ions' net shift along a and b. The atoms are otherwise free. A barrier is its top over the starting state. That top wasn't tested for a second unstable direction, so a lower way may lie beside it. The polarisation is half the charge that a reversal moves along c, by Berry phases. Those phases, and the images' and the reversed state's energies, are at (¼, ¼, ¼). The steepest slope is the field along c at which the band's own path would run downhill throughout. Nothing is relaxed in a field, so it only estimates the intrinsic coercive field. Real films switch by nuclei and moving walls, at lower fields. The free path holds no atoms, and its barrier depends on the cell's size. It was searched with PET-MAD, on which its way between the saddles rests. The other methods have only the saddle that is highest in the main one.", "known_errors": ["The checks against measurements give mean differences, for r²SCAN+rVV10 unless another method is named. Our marks were set beforehand. A value's is in brackets, and changes between compositions or stresses have to be within 50% of their size, with 80% going the right way.", "The polarisation by the tetragonal route, against spontaneous ones inferred from Y-doped HfO2 films: 12% off on 3 values (mark 20%). This met our marks.", "That polarisation, against √3 times the remanent one of (111) HfO2 films with Ce, Y or Zr: 2.1 times as large on 5 values (mark 20%); the changes are 46% off; 2 of 2 go the right way. This missed our marks. A remanent value counts only the part of a film that is polar and switches.", "The steepest slope of a uniform reversal's energy against its polarisation, on the route where it's least, against the coercive fields along c of (111) HfO2 films with Ce, Y or Zr: 7.7 times as large on 5 values (mark 50%). This missed our marks. Films switch by nuclei and moving walls.", "Barriers have no measured values. Other dopants weren't checked, nor the effects of vacancies or strain.", "VASP's r²SCAN+rVV10 differs by 4% on 22 barriers (of 74 meV per formula unit on average).", "In undoped crystals, on 24 barriers (of 106 meV per formula unit on average), the differences from the RPA are 5% for r²SCAN+rVV10, 7% for r²SCAN, 5% for PBEsol, 9% for LDA and 12% for HSE06.", "The free path is searched twice, the second time harder, and the lower sound one is kept. ", "Our DFT code warns that the Berry phases' mesh is coarse, but 2×2×4 k-points changed 15 polarisations by 0.3% at most.", "Another quasi-random arrangement of the dopants changed 48 uniform barriers by 11% on average, and 37 meV per formula unit at most."], "starting_state": {"r²SCAN+rVV10": {"a_b_c_A": [5.236, 5.046, 5.074], "volume_per_cation_site_A3": 33.52, "by_element": {"Gd": {"coordination": 6.8, "bond_A": 2.299, "bader_charge_e": 2.21}, "Hf": {"coordination": 6.7, "bond_A": 2.129, "bader_charge_e": 2.73}, "Ti": {"coordination": 5.6, "bond_A": 1.987, "bader_charge_e": 2.32}, "O": {"coordination": 3.4, "bond_A": 2.129, "bader_charge_e": -1.36}}, "mean_anion_shifts_from_fluorite_A": {"tetragonal_along_a": 0.33, "polar_along_c": 0.264, "antipolar_along_c": 0.261}}, "gap_eV": {"r²SCAN+rVV10": 3.05, "HSE06": 4.33}}, "uniform_reversal": {"by the tetragonal structure": {"motion": "The threefold oxygens go back through their fluorite sites, and the same layers end polar.", "barrier_meV_per_formula_unit": {"r²SCAN+rVV10": 47.2, "r²SCAN": 46.0, "PBEsol": 43.7, "LDA": 44.7, "HSE06": 43.4}, "HSE06_along_the_band": {"about": "The r²SCAN+rVV10 top is image 9, where the start is 0. HSE06 was run on each inner image whose r²SCAN+rVV10 energy over the start is positive and exceeds 80% of HSE06's at that top, and its highest counts as its top. Its own path wasn't relaxed.", "energy_by_image_meV_per_formula_unit": {"3": 43.4, "4": 39.3, "8": 34.9, "9": 41.1, "10": 30.0}}, "polarisation_uC_per_cm2": {"r²SCAN+rVV10": 48.6, "r²SCAN": 46.8, "PBEsol": 49.0, "LDA": 51.2}, "steepest_slope_as_a_field_there_and_back_MV_per_cm": {"r²SCAN+rVV10": [13.4, 17.4], "r²SCAN": [13.2, 16.1], "PBEsol": [12.6, 16.4], "LDA": [12.6, 17.6]}, "reversed_state's_energy_meV_per_formula_unit": {"r²SCAN+rVV10": 2.6, "r²SCAN": 2.9, "PBEsol": 2.3, "LDA": 1.9}, "r²SCAN+rVV10": {"tetragonal_minimum": "a distorted one, in which only 39% of the Hf and Zr that could have eight bonds keep them", "anions'_mean_travel_against_the_cations_A": 0.531, "effective_charge_of_an_anion_over_that_travel_e": -1.95, "images": {"charge_switched_uC_per_cm2": [0.0, 7.4, 15.6, 26.7, 32.7, 39.8, 46.5, 56.1, 66.8, 77.1, 85.5, 91.9, 97.3], "energy_meV_per_formula_unit": [0.0, 10.5, 32.8, 46.5, 42.2, 29.3, 20.9, 27.9, 40.4, 47.1, 36.3, 13.7, 2.6], "largest_force_left_eV_per_A": 0.07}}, "top": {"r²SCAN+rVV10": {"a_b_c_A": [5.207, 5.087, 5.075], "volume_per_cation_site_A3": 33.61, "by_element": {"Gd": {"coordination": 7.3, "bond_A": 2.335, "bader_charge_e": 2.22}, "Hf": {"coordination": 6.4, "bond_A": 2.124, "bader_charge_e": 2.73}, "Ti": {"coordination": 4.5, "bond_A": 1.889, "bader_charge_e": 2.29}, "O": {"coordination": 3.2, "bond_A": 2.121, "bader_charge_e": -1.36}}, "mean_anion_shifts_from_fluorite_A": {"tetragonal_along_a": 0.288, "polar_along_c": -0.148, "antipolar_along_c": -0.113}}, "gap_eV": {"r²SCAN+rVV10": 3.86, "HSE06": 5.14}}}, "with the layers changing roles": {"motion": "The spacer layers turn polar as the polar ones turn into spacers. Halfway is the Pbcn structure, or the tetragonal one where the antipolar shift vanishes.", "barrier_meV_per_formula_unit": {"r²SCAN+rVV10": 87.1, "r²SCAN": 61.1, "PBEsol": 83.3, "HSE06": 49.7}, "HSE06_along_the_band": {"about": "The r²SCAN+rVV10 top is image 8, where the start is 0. HSE06 was run on each inner image whose r²SCAN+rVV10 energy over the start is positive and exceeds 80% of HSE06's at that top, and its highest counts as its top. Its own path wasn't relaxed.", "energy_by_image_meV_per_formula_unit": {"2": 24.8, "3": 39.0, "4": 33.6, "5": 28.3, "6": 28.9, "7": 35.7, "8": 44.2, "9": 49.7, "10": 35.3}}, "another_way": "In r²SCAN+rVV10 this band keeps an antipolar shift halfway, as the Pbcn structure does. A second band to the same state, begun by the tetragonal structure, has a barrier of 47.7 meV per formula unit. So this route's other values aren't for the lowest way to that state.", "polarisation_uC_per_cm2": {"r²SCAN+rVV10": 49.4, "r²SCAN": 47.4, "PBEsol": 49.7, "LDA": 51.9}, "steepest_slope_as_a_field_there_and_back_MV_per_cm": {"r²SCAN+rVV10": [14.8, 13.7], "r²SCAN": [11.3, 11.1], "PBEsol": [14.1, 12.8]}, "reversed_state's_energy_meV_per_formula_unit": {"r²SCAN+rVV10": 6.8, "r²SCAN": 7.2, "PBEsol": 8.6, "LDA": 9.8}, "no_field": "In LDA the band takes another way, or is too irregular for one.", "antipolar_shift_near_halfway_A": {"r²SCAN+rVV10": 0.34, "r²SCAN": 0.35, "PBEsol": 0.33, "LDA": 0.0}, "r²SCAN+rVV10": {"anions'_mean_travel_against_the_cations_A": 0.542, "effective_charge_of_an_anion_over_that_travel_e": -1.94, "images": {"charge_switched_uC_per_cm2": [0.0, 9.6, 20.5, 32.0, 42.1, 45.1, 47.9, 50.2, 54.5, 65.1, 77.1, 89.3, 98.9], "energy_meV_per_formula_unit": [0.0, 12.8, 44.9, 74.0, 83.8, 83.5, 83.8, 85.5, 87.1, 78.9, 51.4, 18.7, 6.8], "largest_force_left_eV_per_A": 0.06}}, "top": {"r²SCAN+rVV10": {"a_b_c_A": [5.506, 5.031, 5.135], "volume_per_cation_site_A3": 35.56, "by_element": {"Gd": {"coordination": 6.3, "bond_A": 2.293, "bader_charge_e": 2.22}, "Hf": {"coordination": 5.7, "bond_A": 2.083, "bader_charge_e": 2.73}, "Ti": {"coordination": 4.6, "bond_A": 1.906, "bader_charge_e": 2.31}, "O": {"coordination": 2.9, "bond_A": 2.085, "bader_charge_e": -1.36}}, "mean_anion_shifts_from_fluorite_A": {"tetragonal_along_a": 0.459, "polar_along_c": -0.037, "antipolar_along_c": 0.293}}, "gap_eV": {"r²SCAN+rVV10": 3.59, "HSE06": 4.86}}}, "across the cation planes": {"motion": "The threefold oxygens go on through a plane of cations, by the Pbcm structure. That moves charge the opposite way to the other two routes.", "barrier_meV_per_formula_unit": {"r²SCAN+rVV10": 152.9, "r²SCAN": 162.0, "PBEsol": 151.6, "LDA": 151.4, "HSE06": 175.4}, "polarisation_uC_per_cm2": {"r²SCAN+rVV10": 68.0, "r²SCAN": 69.2, "PBEsol": 67.8, "LDA": 67.7}, "steepest_slope_as_a_field_there_and_back_MV_per_cm": {"r²SCAN+rVV10": [16.6, 19.0], "r²SCAN": [17.2, 19.7], "PBEsol": [17.1, 19.4], "LDA": [17.5, 19.2]}, "reversed_state's_energy_meV_per_formula_unit": {"r²SCAN+rVV10": 8.4, "r²SCAN": 8.5, "PBEsol": 7.1, "LDA": 7.2}, "r²SCAN+rVV10": {"anions'_mean_travel_against_the_cations_A": 0.709, "effective_charge_of_an_anion_over_that_travel_e": -2.04, "images": {"charge_switched_uC_per_cm2": [0.0, 7.8, 18.3, 32.5, 50.4, 70.3, 89.4, 105.9, 118.6, 128.7, 136.0], "energy_meV_per_formula_unit": [0.0, 9.4, 43.0, 88.7, 133.9, 152.9, 135.5, 95.6, 56.1, 18.4, 8.4], "largest_force_left_eV_per_A": 0.06}}, "top": {"r²SCAN+rVV10": {"a_b_c_A": [5.263, 4.997, 5.014], "volume_per_cation_site_A3": 32.97, "by_element": {"Gd": {"coordination": 6.8, "bond_A": 2.312, "bader_charge_e": 2.2}, "Hf": {"coordination": 6.2, "bond_A": 2.116, "bader_charge_e": 2.71}, "Ti": {"coordination": 4.9, "bond_A": 1.903, "bader_charge_e": 2.3}, "O": {"coordination": 3.1, "bond_A": 2.103, "bader_charge_e": -1.36}}, "mean_anion_shifts_from_fluorite_A": {"tetragonal_along_a": 0.341, "polar_along_c": 0.625, "antipolar_along_c": 0.621}}, "gap_eV": {"r²SCAN+rVV10": 3.19, "HSE06": 4.48}}}}, "easiest_uniform_route": {"r²SCAN+rVV10": "by the tetragonal structure or with the layers changing roles (within 2 meV)", "note": "r²SCAN+rVV10 counts the second band with the layers changing roles. The other methods have only the first bands."}, "lowest_free_path_found": {"search": "PET-MAD relaxed 14 paths, towards 3 reversed states. The one that was kept, by its r²SCAN+rVV10 top, began as the route by the tetragonal structure, taken as a moving front. It has 2 high summits in PET-MAD, of which r²SCAN+rVV10 refined 2. No path began from the second, lower band with the layers changing roles, which might have led to a lower one.", "barrier_meV_per_formula_unit": {"r²SCAN+rVV10": 34.0, "r²SCAN": 34.2, "PBEsol": 30.6, "LDA": 24.6, "HSE06": 30.6}, "r²SCAN+rVV10": {"barrier_eV_per_cell": 1.09, "barrier_over_the_lowest_uniform_one": 0.72, "rows_of_oxygen_at_the_top": {"under a fifth of the way": 1, "on their way": 7, "over four fifths of the way": 0}}, "top": {"r²SCAN+rVV10": {"a_b_c_A": [5.164, 5.08, 5.092], "volume_per_cation_site_A3": 33.39, "by_element": {"Gd": {"coordination": 7.8, "bond_A": 2.348, "bader_charge_e": 2.22}, "Hf": {"coordination": 6.6, "bond_A": 2.131, "bader_charge_e": 2.73}, "Ti": {"coordination": 5.6, "bond_A": 1.97, "bader_charge_e": 2.34}, "O": {"coordination": 3.3, "bond_A": 2.135, "bader_charge_e": -1.37}}, "mean_anion_shifts_from_fluorite_A": {"tetragonal_along_a": 0.244, "polar_along_c": 0.064, "antipolar_along_c": 0.029}}, "gap_eV": {"r²SCAN+rVV10": 3.57, "HSE06": 4.87}}}, "changes": {"from": "HfO2, stress-free", "the barrier to uniform reversal by the tetragonal structure, in meV per formula unit": {"r²SCAN+rVV10": -38.4, "r²SCAN": -38.6, "PBEsol": -36.1, "LDA": -34.2, "HSE06": -36.8, "methods_agree_on_the_sign": "yes"}, "the barrier to uniform reversal with the layers changing roles, in meV per formula unit": {"r²SCAN+rVV10": -5.7, "r²SCAN": -4.4, "PBEsol": -7.0, "HSE06": -2.3, "methods_agree_on_the_sign": "yes among these, but there is no value in LDA"}, "the barrier to uniform reversal across the cation planes, in meV per formula unit": {"r²SCAN+rVV10": -14.8, "r²SCAN": -20.0, "PBEsol": -18.9, "LDA": -14.8, "HSE06": -24.7, "methods_agree_on_the_sign": "yes"}, "the barrier on the lowest free path found, in meV per formula unit": {"methods_agree_on_the_sign": "yes", "note": "The two paths lead to different reversed states, by different routes, which the methods can rank differently."}, "the polarisation that reverses by the tetragonal structure, in μC/cm²": {"r²SCAN+rVV10": -5.3, "r²SCAN": -5.4, "PBEsol": -5.4, "LDA": -5.7, "methods_agree_on_the_sign": "yes"}, "the polarisation that reverses across the cation planes, in μC/cm²": {"r²SCAN+rVV10": -0.2, "r²SCAN": -0.1, "PBEsol": 0.1, "LDA": 0.3, "methods_agree_on_the_sign": "too close to tell"}}, "r²SCAN+rVV10_structure_at_the_top_by_the_tetragonal_structure": {"cell_A": [[10.414, 0.0, 0.0], [0.0, 10.174, 0.0], [0.0, 0.0, 10.149]], "fractional_positions": {"Gd": "0.9977 0.9879 0.0210; 0.4952 0.5001 0.5088", "Hf": "0.9906 0.0074 0.5239; 0.9960 0.2471 0.2719; 0.9951 0.2483 0.7818; 0.0058 0.4925 0.0329; 0.9943 0.5025 0.5309; 0.0161 0.7507 0.2804; 0.0142 0.7348 0.7822; 0.2667 0.0179 0.2840; 0.2569 0.0018 0.7768; 0.2352 0.2318 0.0172; 0.2318 0.2443 0.5375; 0.2573 0.4993 0.7834; 0.2586 0.7416 0.0294; 0.2350 0.7462 0.5322; 0.4943 0.0017 0.0241; 0.4915 0.0154 0.5355; 0.5176 0.2466 0.2738; 0.5035 0.2534 0.7847; 0.5173 0.5140 0.0150; 0.5067 0.7613 0.2761; 0.4982 0.7478 0.7665; 0.7636 0.0046 0.2764; 0.7576 0.0002 0.7677; 0.7431 0.2484 0.0267; 0.7372 0.2469 0.5326; 0.7693 0.5130 0.2761; 0.7607 0.5125 0.7765; 0.7439 0.7582 0.0102; 0.7390 0.7461 0.5229", "Ti": "0.2526 0.5154 0.3034", "O": "0.1476 0.1037 0.1468; 0.1078 0.1304 0.3971; 0.1376 0.1020 0.6443; 0.1140 0.1263 0.8902; 0.1043 0.3477 0.1331; 0.1684 0.3842 0.3993; 0.0800 0.3521 0.6326; 0.1498 0.3657 0.8837; 0.1820 0.5865 0.1542; 0.1084 0.6245 0.4091; 0.1399 0.6074 0.6590; 0.1158 0.6151 0.9123; 0.0960 0.8186 0.1149; 0.1754 0.8653 0.3703; 0.0741 0.8460 0.6138; 0.1583 0.8574 0.8686; 0.3914 0.1514 0.1485; 0.3614 0.1556 0.4082; 0.3872 0.1376 0.6608; 0.3558 0.1174 0.9053; 0.3999 0.4092 0.3002; 0.3346 0.3858 0.6375; 0.3952 0.3737 0.9127; 0.4209 0.6452 0.1306; 0.3508 0.6497 0.3879; 0.3820 0.6455 0.6440; 0.3666 0.6221 0.8926; 0.3394 0.8992 0.1304; 0.4261 0.9143 0.3720; 0.3326 0.8986 0.6203; 0.4030 0.8777 0.8825; 0.6425 0.1165 0.1570; 0.6094 0.1230 0.4103; 0.6369 0.1154 0.6589; 0.5994 0.1369 0.9131; 0.5853 0.3558 0.1173; 0.6603 0.3680 0.3768; 0.5866 0.3469 0.6292; 0.6519 0.3808 0.8789; 0.6736 0.6041 0.1213; 0.6159 0.6279 0.3755; 0.6435 0.6155 0.6412; 0.6132 0.6338 0.8837; 0.5907 0.8585 0.1269; 0.6691 0.8654 0.3774; 0.5847 0.8632 0.6298; 0.6468 0.8860 0.8880; 0.8881 0.1355 0.1480; 0.8550 0.1398 0.3984; 0.8902 0.1394 0.6452; 0.8486 0.1318 0.8902; 0.8469 0.3786 0.1436; 0.9155 0.3938 0.3849; 0.8374 0.3924 0.6369; 0.9016 0.3810 0.8957; 0.9235 0.6141 0.1637; 0.8621 0.6438 0.4016; 0.8915 0.6382 0.6503; 0.8664 0.6276 0.9049; 0.8371 0.8777 0.1295; 0.9300 0.9087 0.3564; 0.8271 0.9069 0.5997; 0.8934 0.8726 0.8554"}}, "notes_on_the_results": {"doubts": ["In LDA the band with the layers changing roles settled on another way than in r²SCAN+rVV10, so its top (41.7 meV per formula unit) isn't counted as this route's barrier."]}, "run_times": ["tighter r²SCAN+rVV10 relaxations of the phases in our DFT code, 15 runs (95 atoms): 72 to 394 s each on 8 vCPUs (AMD EPYC, Intel Xeon).", "one route's r²SCAN+rVV10 relaxations and elastic bands in our DFT code, with starts and steps from PET-MAD, 5 runs (95 atoms): 656 to 4,237 s each on 8 vCPUs (AMD EPYC, Intel Xeon).", "a search for paths with PET-MAD, and its r²SCAN+rVV10 saddles in our DFT code, 2 runs (95 atoms): 1,468 to 2,627 s each on 16 vCPUs (AMD EPYC).", "r²SCAN+rVV10 single points in our DFT code, with a search for lower electronic states and Bader charges (95 atoms): 2,026 s on 8 vCPUs (Intel Xeon).", "the phases, bands and saddle relaxed again in r²SCAN, in our DFT code, with steps from PET-MAD (95 atoms): 2,282 s on 8 vCPUs (Intel Xeon).", "tighter r²SCAN relaxations of the phases in our DFT code (95 atoms): 287 s on 8 vCPUs (AMD EPYC).", "r²SCAN single points in our DFT code, with a search for lower electronic states (95 atoms): 2,212 s on 8 vCPUs (Intel Xeon).", "the phases, bands and saddle relaxed again in PBEsol, in our DFT code, with steps from PET-MAD (95 atoms): 1,506 s on 8 vCPUs (Intel Xeon).", "tighter PBEsol relaxations of the phases in our DFT code (95 atoms): 621 s on 8 vCPUs (Intel Xeon).", "PBEsol single points in our DFT code, with a search for lower electronic states (95 atoms): 955 s on 8 vCPUs (Intel Xeon).", "the phases, bands and saddle relaxed again in LDA, in our DFT code, with steps from PET-MAD (95 atoms): 2,180 s on 8 vCPUs (Intel Xeon).", "tighter LDA relaxations of the phases in our DFT code (95 atoms): 183 s on 8 vCPUs (Intel Xeon).", "LDA single points in our DFT code, with a search for lower electronic states (95 atoms): 769 s on 8 vCPUs (Intel Xeon).", "HSE06 single points in our DFT code, with a search for lower electronic states (95 atoms): 3,691 s on 16 vCPUs (AMD EPYC).", "r²SCAN+rVV10 single points in our DFT code, with a search for lower electronic states and Berry phases (95 atoms): 2,411 s on 8 vCPUs (Intel Xeon).", "r²SCAN single points in our DFT code, with a search for lower electronic states and Berry phases (95 atoms): 2,821 s on 8 vCPUs (AMD EPYC).", "PBEsol single points in our DFT code, with a search for lower electronic states and Berry phases (95 atoms): 1,432 s on 8 vCPUs (Intel Xeon).", "LDA single points in our DFT code, with a search for lower electronic states and Berry phases (95 atoms): 1,454 s on 8 vCPUs (Intel Xeon).", "r²SCAN+rVV10 single points in our DFT code, with a search for lower electronic states, 3 runs (95 atoms): 219 to 416 s each on 8 vCPUs (AMD EPYC, Intel Xeon).", "HSE06 single points in our DFT code, with a search for lower electronic states, 2 runs (95 atoms): 50 to 88 s each on one H100."]}